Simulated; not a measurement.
{"formula": "Sr3Be2O5", "space_group": "P2_1/c", "property": "band gap under pressure", "method": {"name": "r²SCAN, from cells of slightly less and more volume with the shape and atoms relaxed, at 0 K", "program": "dft", "known_error": "In our tests of r²SCAN on nine mostly stiff crystals without moments, the gap's dE/d ln V was on average 1.0 eV from the measured one and its dE/dP 7 meV per GPa, though a soft crystal's error per GPa can be many times that."}, "notes": ["The remaining notes are on the crystal's structure and ground state.", "The gap in r²SCAN is typically 20 to 30% too narrow, by our tests."], "caution": "Some of these results are doubtful; see the notes after them.", "structure": {"cell": {"a": 3.715, "b": 9.599, "c": 7.902, "beta": 99.15}, "sites": [["Sr", "2a", 0, 0, 0], ["Sr", "4e", 0.4299, 0.1811, 0.6572], ["Be", "4e", 0.131, 0.6066, 0.1447], ["O", "2c", 0, 0, 0.5], ["O", "4e", 0.0087, 0.7396, 0.6217], ["O", "4e", 0.422, 0.5599, 0.2961]], "relaxed_in": "r²SCAN", "starting_structure": "a calculated one from the Open Quantum Materials Database"}, "values": {"gap_slope_with_pressure_meV_per_GPa": null, "gap_slope_with_log_volume_eV": null, "least_direct_gap_slope_with_log_volume_eV": null, "hydrostatic_bulk_modulus_GPa": 60.4}, "ground_state": {"method": "r²SCAN", "program": "dft", "energy_above_hull_meV_per_atom": 3, "band_gap_eV": 4.54, "magnetic_order": "none"}, "notes_on_the_results": {"notes": ["With 2% less and more volume (steps of 0.02 in ln V), and the shape and atoms relaxed, the pressure changes by +1.29 and −1.13 GPa, which is a bulk modulus of 60.4 GPa. Each 1% of volume changes a by 0.55%, b by 0.14% and c by 0.42%, and the angles too.", "The r²SCAN gap changes by +62 meV when squeezed and by −96 meV when stretched. Those make no single slope. The squeezed side alone gives a dE/d ln V of −3.12 eV and the stretched side −4.80, and neither counts as a result.", "The least direct gap changes by +100 meV when squeezed and by −124 meV when stretched. Those make no single slope. The squeezed side alone gives a dE/d ln V of −5.00 eV and the stretched side −6.18, and neither counts as a result."]}, "run_times": {"this_property": ["r²SCAN relaxation in a fixed cell, 7 runs (20 atoms, 144 k-points): from 12 s (3 steps) to 29 s (4 steps) on 16 vCPUs (AMD EPYC), summing to 2.5 min.", "r²SCAN single point with band energies, 3 runs (20 atoms, 36 k-points): from 7 s to 17 s (both of those: bands at 45 k-points) on 16 vCPUs (AMD EPYC), summing to 38 s.", "Together these used 51 vCPU-minutes."]}}